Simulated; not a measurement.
{"formula": "CsYZnSe3", "space_group": "Cmcm", "property": "quasiparticle band gap", "method": {"name": "G₀W₀ from r²SCAN, without phonons or spin–orbit coupling, but for the values that name the coupling", "program": "dft", "known_error": "In our tests on 44 semiconductors without heavy atoms, none an oxide, G₀W₀ from r²SCAN missed the measured band gap by 0.15 eV on average, and was more often too wide."}, "notes": ["For the gap with spin–orbit coupling, each band edge is moved as the coupling moves it in r²SCAN.", "Excitons absorb light below this gap: by some tens of meV in a covalent semiconductor, by up to several tenths of an eV in an oxide, and by 1 to 4 eV where molecular ions or separate groups, such as NO₂⁻ or VO₄³⁻, hold them.", "The DFT code gives the quasiparticle levels, and our own scripts extrapolate them in plane waves and k-points and interpolate them onto a denser mesh of k-points.", "Coordinates of k are in the reciprocal axes of the conventional cell."], "caution": "Some of these results are doubtful; see the notes after them.", "structure": {"cell": {"a": 4.129, "b": 15.784, "c": 10.908}, "sites": [["Cs", "4c", 0, 0.2589, 0.25], ["Y", "4a", 0, 0, 0], ["Zn", "4c", 0, 0.5409, 0.25], ["Se", "4c", 0, 0.946, 0.25], ["Se", "8f", 0, 0.3807, 0.5587]], "relaxed_in": "r²SCAN+rVV10", "starting_structure": "a measured one from the Crystallography Open Database"}, "values": {"band_gap_eV": 3.81, "gap_type": "indirect, but nearly direct", "valence_top_at": "Γ", "conduction_bottom_at": "zone-boundary point k = (0, 1, 0)", "least_direct_gap_eV": 3.82, "least_direct_gap_at": "Γ", "numerical_error_eV": 0.06, "quasiparticle_weight_at_valence_top": 0.78, "quasiparticle_weight_at_conduction_bottom": 0.8, "gap_between_the_same_states_in_r²SCAN_eV": 2.59, "gap_between_the_same_states_with_bare_exchange_eV": 9.2, "band_gap_with_spin_orbit_eV": 3.72, "least_direct_gap_with_spin_orbit_eV": 3.73}, "measured": ["Measured: band gap 2.41 eV ((010) face, optical).", "Measured: band gap 2.41 eV (orthorhombic, single crystal, (010) face).", "Measured: band gap 2.29 eV (orthorhombic, single crystal, (001) face).", "Measured: band gap 2.29 eV ((001) face, optical).", "Measured: optical gap 2.41 eV (orthorhombic, (010) face)."], "ground_state": {"method": "r²SCAN+rVV10", "program": "dft", "energy_above_hull_meV_per_atom": 0, "band_gap_eV": 2.55, "magnetic_order": "none"}, "notes_on_the_results": {"notes": ["G₀W₀ starts from r²SCAN without rVV10, whose gap on this structure is 2.59 eV.", "Other k-points, in another valley or along a flat band, lie so near an edge in energy that whether the gap is direct is too close to tell. Taken at face value, the conduction band is 0.02 eV higher at Γ than at the zone-boundary point k = (0, 1, 0).", "On 24 k-points, with the screening and the empty bands cut off at 100 eV, G₀W₀'s gap is an unconverged 3.56 eV. Extrapolating the mesh, from 10 and 24 points, changes that by +0.01 eV. Extrapolating the basis, by runs with harder PAW files and cutoffs of up to 260 eV on a coarser mesh, and by a remainder that is fitted to higher cutoffs in small cells, changes it by +0.23 eV. The numerical error is about ±0.06 eV, mostly from the basis."]}, "run_times": {"this_property": ["G₀W₀@r²SCAN quasiparticle energies with their ground state, 3 runs (12 atoms): from 17 s (4 k-points, 887 bands, 100 eV screening cutoff) to 77 s (4 k-points, 956 bands, 105 eV screening cutoff) on 4 vCPUs, summing to 2.3 min.", "G₀W₀@r²SCAN quasiparticle energies with their ground state, 2 runs (12 atoms): 32 s (24 k-points, 887 bands, 100 eV screening cutoff) and 40 s (4 k-points, 1,799 bands, 165 eV screening cutoff) on 16 vCPUs (AMD EPYC).", "G₀W₀@r²SCAN quasiparticle energies with their ground state (12 atoms, 4 k-points, 3,471 bands, 260 eV screening cutoff): 4.1 min on 60 vCPUs (AMD EPYC).", "r²SCAN+rVV10 single point with band energies (12 atoms, 48 k-points, bands at 10 k-points): 10 s on 4 vCPUs (Intel Xeon).", "r²SCAN single point, 2 runs (12 atoms): 7 s (48 k-points) and 11 s (120 k-points) on 4 vCPUs (AMD EPYC).", "r²SCAN single point with band energies (12 atoms, 48 k-points, bands at 49 k-points): 7 s on 16 vCPUs (Intel Xeon).", "r²SCAN single point with band energies (12 atoms, 48 k-points, bands at 8 k-points): 14 s on 4 vCPUs (Intel Xeon).", "r²SCAN+SOC single point with band energies (12 atoms, 48 k-points, with a search for the band edges over many further k-points): 89 s on 16 vCPUs (Intel Xeon).", "Together these used 5.1 vCPU-hours."]}}